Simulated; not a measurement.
{"material": "amorphous SiO₂/largely crystalline HfO₂ with an oxide layer of 75% P and 25% Zr", "family": "dipole layers between amorphous silica and largely crystalline hafnia", "design": {"dopant": "Zr", "codopant": "P", "share": 75}, "added_cations_1e14_per_cm2": {"P": 5.44, "Zr": 1.81}, "method": "Learned potentials made this structure. NEP89 quenched the two films, and PET-MAD relaxed them, and then, with every mass set to 25 u, melted the middle of the stack at 5000 K, held it at 3200 K for 4.5 ps, cooled it to 1400 K in 9 ps and then to 100 K, and relaxed it. r²SCAN at 500 eV (PAW, Γ point, dipole correction) then relaxed it for up to 12 steps, towards 0.12 eV/Å. Atoms tagged 0 stayed where the potentials put them, and those tagged 2 moved as one body. The undoped stacks' and crystalline oxides' values were calculated beforehand in the DFT code, with the same PAW files. A threshold shift is the vacuum step of a blank, which is the same stack with a layer of HfO₂, less this stack's. In trials with P alone, no chain of bonds joined the silica to the hafnia in 3 of 16 cells. The shift of such a cell is that of two separate faces with the oxide between them, and not of a bonded gate stack.", "check_against_measurements": "This method missed its check: for six elements, differences between mean shifts were 0.32 V off, where 0.25 was allowed and predicting no change gives 0.44. That supports a large change's direction, and not its size. The other quantities are unchecked. No measured shift was compared for P. No measured shift was compared for Zr.", "limits": "There is no silicon channel, gate metal or fixed charge, and the layer was put at the interface by hand. The potentials have no explicit long-range electrostatics. PET-MAD's energies favour large dipoles more than r²SCAN's do, so it probably exaggerates differences between layers. The slab's free faces can set its gap. The melt's height is fixed by an assumed volume for each oxide, which the added thickness mostly repeats.", "note": "This is one small glass. Its step scatters from glass to glass by 0.6 to 1.2 V, depending on the layer, so only the mean of many is a prediction. A state's shares are as the DFT code divides it among the atoms, and another division would give other shares.", "zero_of_the_shifts": "The blank only adds HfO₂ to HfO₂, which should shift nothing, yet its vacuum step lies 0.26 ± 0.05 V from that of the stack with no layer, for an unknown cause. So the zero of these shifts is unsure by about that much, and those from the blank were mostly more negative than the measured ones.", "threshold_shift_of_all_cells_V": {"mean": -0.471, "standard_error": 0.108, "cells": 128, "mean_from_the_stack_with_no_layer": -0.206}, "r2SCAN": {"vacuum_step_hafnia_less_silica_eV": -1.216, "slab_gap_eV": 3.441, "highest_filled_state_shares": {"O": 0.94, "Si": 0.0, "Hf": 0.06, "P": 0.0, "Zr": 0.0}, "lowest_empty_state_shares": {"O": 0.39, "Si": 0.0, "Hf": 0.6, "P": 0.01, "Zr": 0.0}, "threshold_shift_V": -0.411, "largest_force_left_eV_per_angstrom": 0.174, "dopants": {"P": {"effective_coordination_number": 3.93, "oxygen_bond_angstrom": 1.535, "share_of_its_oxygens_on_Si": 0.09, "share_of_its_oxygens_on_Hf": 0.83}, "Zr": {"effective_coordination_number": 4.11, "oxygen_bond_angstrom": 1.981, "share_of_its_oxygens_on_Si": 0.38, "share_of_its_oxygens_on_Hf": 0.5}}, "Si_O_Si_bridges": 45, "oxygens_on_one_Si": 6, "O_O_bonds": 0}, "structure_from_the_learned_potentials": {"cell_angstrom": [10.5, 10.5, 30.0], "elements": "O O O Si O Si Si Si O O O O O O Si O Si Si O O O O O O Si O Si O O Si Si Si O Si O O O Si Si O O O O O O O O Si O O O Si O Si O O O O O O Si O Si O Si O Si O Si O Si O O O O O O O Hf O O O O O O Hf Hf Hf O Hf O Hf O O Hf O O O O O O O O O O Hf O O Hf O O O O Hf O Hf Hf O O O O Hf O Hf O O Hf O O O Hf Hf O O Hf Hf Hf Hf O Hf Hf O O Hf O O O O O O O O O P O P O O O O O P P O P O Zr O Zr O P", "tags": "101000111111111001111000110001010101111100111011101011100000001001110000112112112122122211111222121211211222112211112222212112211111212222212221111111111111111111111111111", "positions_angstrom": [[5.029, 7.341, 11.317], [4.009, 0.845, 5.706], [1.055, 0.039, 11.484], [4.506, 9.771, 5.821], [3.148, 3.468, 6.174], [2.521, 4.906, 6.77], [3.427, 4.748, 9.676], [8.856, 2.977, 9.181], [7.336, 0.815, 11.313], [8.896, 4.18, 12.004], [9.83, 1.592, 12.696], [10.173, 6.434, 16.032], [3.026, 8.951, 11.83], [7.488, 8.684, 11.306], [6.569, 2.229, 11.054], [4.399, 2.02, 8.066], [7.486, 9.611, 6.013], [3.842, 1.809, 9.593], [5.115, 1.835, 10.544], [3.038, 0.422, 9.894], [9.578, 9.366, 12.688], [7.993, 0.663, 5.871], [10.472, 0.589, 6.256], [8.596, 8.468, 5.598], [6.508, 9.939, 11.183], [7.226, 5.967, 10.67], [9.773, 7.464, 6.154], [3.448, 8.718, 5.11], [9.188, 4.302, 8.284], [2.228, 9.745, 10.684], [3.411, 1.947, 6.769], [7.972, 5.528, 12.062], [0.634, 7.739, 5.265], [0.067, 0.143, 12.747], [2.069, 1.305, 7.427], [5.412, 9.759, 12.35], [4.317, 7.784, 13.807], [8.981, 8.256, 11.675], [10.024, 2.999, 11.859], [7.416, 3.05, 9.938], [2.666, 6.396, 6.062], [0.243, 10.16, 8.652], [9.732, 8.186, 10.253], [3.021, 3.182, 9.921], [0.935, 3.577, 12.324], [9.349, 5.873, 6.082], [5.812, 9.856, 9.722], [4.456, 8.435, 12.368], [1.7, 8.518, 9.715], [8.902, 1.745, 8.15], [4.98, 5.079, 10.004], [9.834, 4.478, 6.795], [2.472, 5.631, 10.617], [6.472, 3.762, 13.824], [10.011, 2.684, 10.272], [1.863, 9.152, 6.95], [10.144, 7.732, 7.731], [6.03, 9.548, 5.24], [9.42, 3.087, 5.99], [0.948, 4.583, 6.944], [9.185, 1.55, 6.55], [3.348, 5.159, 8.127], [5.76, 6.493, 10.157], [7.209, 9.273, 7.576], [2.166, 7.961, 5.836], [6.3, 2.912, 12.473], [0.199, 8.575, 9.039], [6.915, 5.234, 13.264], [1.078, 0.036, 7.312], [4.611, 9.432, 7.419], [5.838, 8.989, 8.374], [5.655, 7.423, 8.762], [4.117, 6.0, 16.176], [1.47, 4.637, 15.615], [1.727, 4.438, 24.838], [8.062, 4.606, 20.814], [0.797, 2.312, 18.332], [4.166, 0.929, 24.887], [9.536, 1.227, 17.986], [3.408, 9.713, 20.401], [1.762, 2.691, 22.881], [8.48, 0.779, 21.344], [1.726, 0.938, 24.834], [6.979, 7.932, 24.838], [5.811, 1.118, 21.186], [5.604, 4.432, 23.364], [0.356, 4.434, 23.362], [8.272, 6.181, 24.462], [8.25, 7.417, 20.875], [7.529, 2.34, 20.846], [5.313, 10.364, 18.502], [0.174, 7.698, 17.558], [2.928, 1.141, 18.721], [4.169, 4.431, 24.888], [5.604, 0.93, 23.365], [9.417, 0.934, 24.89], [3.345, 4.643, 13.589], [1.764, 9.682, 22.88], [1.74, 8.48, 18.878], [9.42, 4.433, 24.888], [6.752, 6.901, 15.477], [0.215, 8.164, 21.231], [9.735, 2.686, 23.072], [1.92, 6.356, 17.737], [7.754, 3.056, 14.615], [8.27, 9.681, 24.463], [9.74, 9.686, 23.074], [4.487, 2.681, 23.074], [8.921, 9.411, 20.836], [6.611, 6.171, 18.736], [7.014, 6.183, 22.879], [9.738, 6.183, 23.069], [10.063, 9.998, 19.276], [1.463, 9.746, 20.693], [3.924, 7.959, 18.02], [2.806, 4.821, 21.016], [8.269, 2.683, 24.465], [4.489, 9.68, 23.072], [7.015, 9.677, 22.881], [6.979, 4.435, 24.835], [1.728, 7.932, 24.832], [3.4, 10.002, 17.498], [1.765, 6.18, 22.876], [7.698, 6.646, 17.141], [0.721, 4.74, 21.202], [4.489, 6.18, 23.072], [0.353, 0.936, 23.364], [5.569, 7.879, 21.234], [2.147, 0.629, 16.233], [5.025, 4.689, 21.18], [6.5, 6.111, 20.65], [3.563, 4.308, 15.571], [9.42, 7.931, 24.884], [8.288, 2.284, 19.065], [0.356, 7.932, 23.36], [5.607, 7.93, 23.365], [3.02, 6.18, 24.46], [3.019, 2.682, 24.463], [4.169, 7.93, 24.888], [9.619, 5.911, 20.655], [3.02, 9.679, 24.462], [7.012, 2.681, 22.882], [6.976, 0.931, 24.835], [5.297, 9.783, 20.597], [4.436, 9.674, 15.983], [5.328, 3.649, 14.915], [9.93, 6.275, 18.809], [3.051, 6.51, 19.971], [8.945, 6.798, 12.375], [6.406, 8.5, 17.328], [3.015, 3.152, 17.231], [8.863, 8.21, 17.384], [0.916, 10.436, 14.158], [2.731, 7.228, 18.641], [10.191, 0.046, 16.36], [6.736, 9.777, 18.066], [0.733, 6.198, 13.795], [7.662, 0.257, 17.427], [9.697, 4.433, 14.711], [8.038, 4.653, 16.598], [7.206, 9.474, 19.551], [1.02, 10.252, 15.702], [8.685, 3.655, 15.681], [0.623, 0.814, 21.316], [2.314, 2.517, 18.427], [1.444, 8.818, 16.153], [4.989, 7.706, 15.681], [2.646, 3.46, 19.65], [1.962, 5.204, 12.474], [9.391, 2.552, 16.393], [0.348, 5.467, 15.074]]}, "structure_after_r2SCAN": {"cell_angstrom": [10.5, 10.5, 30.0], "elements": "O O O Si O Si Si Si O O O O O O Si O Si Si O O O O O O Si O Si O O Si Si Si O Si O O O Si Si O O O O O O O O Si O O O Si O Si O O O O O O Si O Si O Si O Si O Si O Si O O O O O O O Hf O O O O O O Hf Hf Hf O Hf O Hf O O Hf O O O O O O O O O O Hf O O Hf O O O O Hf O Hf Hf O O O O Hf O Hf O O Hf O O O Hf Hf O O Hf Hf Hf Hf O Hf Hf O O Hf O O O O O O O O O P O P O O O O O P P O P O Zr O Zr O P", "tags": "101000111111111001111000110001010101111100111011101011100000001001110000112112112122122211111222121211211222112211112222212112211111212222212221111111111111111111111111111", "positions_angstrom": [[5.106, 7.402, 11.349], [4.009, 0.845, 5.706], [1.104, 0.101, 11.405], [4.506, 9.771, 5.821], [3.148, 3.468, 6.174], [2.521, 4.906, 6.77], [3.442, 4.788, 9.675], [8.876, 2.99, 9.18], [7.408, 0.889, 11.235], [8.936, 4.328, 11.997], [9.886, 1.734, 12.64], [10.468, 7.166, 15.856], [3.115, 9.032, 11.811], [7.636, 8.803, 11.118], [6.635, 2.311, 11.098], [4.399, 2.02, 8.066], [7.486, 9.611, 6.013], [3.905, 1.875, 9.617], [5.154, 1.975, 10.61], [3.128, 0.482, 9.902], [9.644, 9.507, 12.66], [7.993, 0.663, 5.871], [10.472, 0.589, 6.256], [8.596, 8.468, 5.598], [6.597, 10.012, 11.099], [7.279, 6.047, 10.609], [9.773, 7.464, 6.154], [3.448, 8.718, 5.11], [9.188, 4.302, 8.284], [2.305, 9.801, 10.653], [3.411, 1.947, 6.769], [7.993, 5.664, 12.027], [0.634, 7.739, 5.265], [0.131, 0.292, 12.664], [2.069, 1.305, 7.427], [5.553, 9.828, 12.308], [4.436, 8.001, 13.846], [9.073, 8.36, 11.659], [10.079, 3.161, 11.842], [7.455, 3.126, 9.957], [2.666, 6.396, 6.062], [0.243, 10.16, 8.652], [9.934, 8.126, 10.317], [3.045, 3.227, 9.935], [0.964, 3.772, 12.355], [9.349, 5.873, 6.082], [5.807, 9.908, 9.69], [4.554, 8.544, 12.359], [1.814, 8.586, 9.651], [8.902, 1.745, 8.15], [4.98, 5.131, 10.046], [9.834, 4.478, 6.795], [2.454, 5.713, 10.541], [6.545, 3.95, 13.831], [10.06, 2.794, 10.264], [1.863, 9.152, 6.95], [10.144, 7.732, 7.731], [6.03, 9.548, 5.24], [9.42, 3.087, 5.99], [0.948, 4.583, 6.944], [9.185, 1.55, 6.55], [3.348, 5.159, 8.127], [5.782, 6.535, 10.166], [7.209, 9.273, 7.576], [2.166, 7.961, 5.836], [6.517, 2.935, 12.574], [0.278, 8.571, 9.028], [6.856, 5.407, 13.164], [1.078, 0.036, 7.312], [4.611, 9.432, 7.419], [5.838, 8.989, 8.374], [5.655, 7.423, 8.762], [4.499, 6.352, 16.141], [1.612, 5.232, 15.456], [2.186, 5.424, 24.682], [8.484, 5.52, 20.695], [0.94, 3.174, 18.353], [4.625, 1.914, 24.732], [9.743, 2.007, 17.864], [3.786, 10.475, 20.304], [2.221, 3.677, 22.725], [8.9, 1.771, 21.153], [2.185, 1.923, 24.678], [7.438, 8.918, 24.683], [6.178, 2.068, 21.024], [6.063, 5.418, 23.209], [0.814, 5.42, 23.206], [8.731, 7.167, 24.306], [8.658, 8.323, 20.681], [7.877, 3.282, 20.658], [5.582, 11.122, 18.265], [0.531, 8.398, 17.423], [2.802, 1.583, 18.582], [4.628, 5.416, 24.733], [6.062, 1.916, 23.21], [9.876, 1.919, 24.734], [3.493, 5.023, 13.507], [2.223, 10.668, 22.724], [2.034, 8.995, 18.876], [9.878, 5.418, 24.732], [7.092, 7.536, 15.4], [0.581, 9.183, 21.093], [10.194, 3.671, 22.916], [2.211, 6.995, 17.534], [7.897, 3.603, 14.734], [8.729, 10.666, 24.308], [10.199, 10.672, 22.919], [4.946, 3.666, 22.919], [9.292, 10.341, 20.75], [6.963, 6.975, 18.624], [7.473, 7.169, 22.723], [10.197, 7.169, 22.913], [10.403, 10.892, 19.15], [1.841, 10.744, 20.392], [4.159, 8.625, 17.751], [3.2, 5.393, 20.861], [8.728, 3.668, 24.309], [4.948, 10.665, 22.916], [7.474, 10.663, 22.725], [7.437, 5.42, 24.679], [2.187, 8.917, 24.676], [3.756, 10.657, 17.111], [2.224, 7.165, 22.72], [8.102, 7.412, 17.066], [1.182, 5.669, 21.021], [4.948, 7.166, 22.916], [0.812, 1.922, 23.209], [6.003, 8.831, 21.076], [2.602, 1.346, 15.74], [5.471, 5.558, 21.06], [6.875, 7.036, 20.527], [3.725, 4.761, 15.492], [9.879, 8.916, 24.729], [8.449, 3.124, 18.818], [0.814, 8.918, 23.204], [6.066, 8.916, 23.209], [3.478, 7.166, 24.305], [3.478, 3.668, 24.308], [4.628, 8.916, 24.733], [9.999, 6.812, 20.517], [3.479, 10.665, 24.307], [7.471, 3.667, 22.726], [7.434, 1.917, 24.679], [5.645, 10.714, 20.449], [4.82, 10.176, 15.691], [5.363, 3.808, 14.877], [10.137, 7.02, 18.614], [3.513, 7.022, 19.684], [8.915, 6.944, 12.417], [6.761, 9.207, 17.273], [3.201, 3.63, 17.178], [9.269, 9.021, 17.176], [1.061, 10.712, 14.038], [3.035, 7.836, 18.47], [10.64, 0.921, 16.261], [7.042, 10.548, 17.903], [0.912, 6.724, 13.578], [7.946, 1.006, 17.191], [9.77, 5.163, 14.597], [8.273, 5.358, 16.588], [7.545, 10.412, 19.4], [1.369, 10.978, 15.533], [8.87, 4.356, 15.65], [1.087, 1.792, 21.162], [2.453, 3.092, 18.385], [1.865, 9.639, 16.221], [5.276, 8.132, 15.642], [3.019, 3.927, 19.605], [2.02, 5.408, 12.424], [9.742, 3.333, 16.297], [0.513, 6.102, 14.914]]}, "run_times": ["melt and quench of 2 cells with the learned potential PET-MAD, 64 runs (171 atoms): 2,041 to 5,690 s each on 4 vCPUs (AMD EPYC, Intel Xeon).", "r²SCAN relaxation, 128 runs (171 atoms): 149 to 889 s each on 16 vCPUs (AMD EPYC, Intel Xeon).", "HSE06 single point, 4 runs (171 atoms): 454 to 640 s each on 16 vCPUs (AMD EPYC, Intel Xeon)."]}